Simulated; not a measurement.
{"formula": "Sb2Te2Se", "space_group": "R3m", "property": "Seebeck coefficient against doping and temperature", "of": {"carriers": "holes"}, "method": {"name": "Boltzmann equation at a constant relaxation time, on HSE06's bands with spin–orbit coupling, as our own script fitted them to its levels and r²SCAN's", "program": "The DFT code and BoltzTraP2 26.3.1", "known_error": "In our tests on 16 doped crystals with gaps under 1 eV in r²SCAN, it missed 66 measured coefficients by 20 μV/K in the median, and nine in ten by under 70. Our checks add no k-points between the lines that a note describes, so a value can occasionally be off by several times what they show, above all where many bands cross near an edge, as in a supercell."}, "notes": ["Each mass is that of one parabolic band with as many holes and the same conductivity or Seebeck coefficient. Those are of the holes alone, and count the undoped crystal's own among them.", "The values without an axis are for grains of all orientations side by side.", "While one sign of carrier conducts, the coefficient depends on how the relaxation time changes with energy, and not on its length. The second set of values has scattering in proportion to the density of states, which in doped crystals missed measurements by more, nearly always falling short, and sometimes had the wrong sign.", "The highest power factor is sought among the dopings of 10¹⁷ to 10²¹ per cm³ that give the coefficient the carriers' own sign, and leave the Fermi level within 0.5 eV of the gap.", "Doping only moves the Fermi level in the static crystal's bands, which is crude at 10²¹ per cm³. Phonon drag and polarons are left out, and whether the crystal can be so doped or so heated isn't calculated.", "The remaining notes are on the crystal's structure and ground state.", "The ground state's two gaps alone don't show whether spin–orbit coupling has inverted the bands.", "Without spin–orbit coupling, a narrow gap in r²SCAN+rVV10 of a compound of Sb, Te, Hg or Tl can be too wide as well as too narrow.", "With spin–orbit coupling a gap in r²SCAN+rVV10 is usually too narrow, unless the bands are inverted, so it needn't be nearer the real one than the gap without."], "caution": "Some of these results are doubtful; see the notes after them.", "values": {"net_doping_per_cm3": [1e+18, 1e+19, 1e+20, 1e+21], "seebeck_coefficient_microvolt_per_K": {"300 K": [355, 213, 124, 31], "600 K": [230, 353, 198, 66], "900 K": [38, 228, 249, 103]}, "seebeck_coefficient_with_scattering_by_density_of_states_microvolt_per_K": {"300 K": [222, 58, 22, -2], "600 K": [null, 166, 64, 14], "900 K": [-97, 4, 104, 31]}, "seebeck_coefficient_by_axis_microvolt_per_K": {"a": {"300 K": [353, 209, 118, 29], "600 K": [203, 345, 192, 63], "900 K": [11, 204, 242, 100]}, "c": {"300 K": [367, 237, 148, 37], "600 K": [384, 390, 223, 75], "900 K": [192, 332, 273, 114]}}, "conductivity_over_relaxation_time_1e18_per_ohm_m_s": {"300 K": [0.14, 1.3, 11, 63], "600 K": [0.22, 1.0, 9.2, 60], "900 K": [1.1, 1.4, 7.9, 56]}, "conductivity_over_relaxation_time_by_axis_1e18_per_ohm_m_s": {"a": {"300 K": [0.18, 1.7, 13, 71], "600 K": [0.28, 1.3, 11, 68], "900 K": [1.5, 1.7, 9.3, 63]}, "c": {"300 K": [0.061, 0.57, 5.7, 48], "600 K": [0.1, 0.57, 5.5, 46], "900 K": [0.53, 0.77, 5.1, 43]}}, "undoped_seebeck_coefficient_microvolt_per_K": {"300 K": null, "600 K": 16, "900 K": 11}, "undoped_seebeck_coefficient_with_scattering_by_density_of_states_microvolt_per_K": {"300 K": null, "600 K": -140, "900 K": -106}, "undoped_seebeck_coefficient_by_axis_microvolt_per_K": {"a": {"300 K": null, "600 K": -13, "900 K": -16}, "c": {"300 K": null, "600 K": null, "900 K": 165}}, "undoped_conductivity_over_relaxation_time_1e18_per_ohm_m_s": {"300 K": 0.0035, "600 K": 0.2, "900 K": 1.1}, "undoped_conductivity_over_relaxation_time_by_axis_1e18_per_ohm_m_s": {"a": {"300 K": null, "600 K": 0.26, "900 K": 1.5}, "c": {"300 K": null, "600 K": 0.076, "900 K": 0.51}}, "undoped_carriers_of_each_sign_per_cm3": {"300 K": 1.1e+16, "600 K": 8.6e+17, "900 K": 6.3e+18}, "fermi_level_below_the_valence_band_top_eV": {"300 K": [-0.02, 0.05, 0.15, 0.35], "600 K": [-0.13, -0.03, 0.11, 0.34], "900 K": [-0.17, -0.12, 0.05, 0.32]}, "conductivity_mass_in_electron_masses": {"300 K": [0.2, 0.22, 0.27, 0.45], "600 K": [0.27, 0.27, 0.31, 0.47], "900 K": [0.34, 0.34, 0.36, 0.5]}, "seebeck_mass_in_electron_masses": {"300 K": [0.34, 0.5, 1.0, 1.0], "600 K": [0.79, 0.84, 1.0, 1.1], "900 K": [1.0, 1.0, 1.1, 1.2]}, "highest_power_factor_over_relaxation_time_1e10_W_per_m_K2_s": {"300 K": 17, "600 K": 40, "900 K": 65}, "doping_at_that_power_factor_per_cm3": {"300 K": 2e+20, "600 K": 2e+20, "900 K": 4e+20}, "seebeck_coefficient_at_that_power_factor_microvolt_per_K": {"300 K": 102, "600 K": 146, "900 K": 152}, "gap_of_these_bands_eV": 0.28}, "structure": {"cell": {"a": 4.202, "c": 30.187}, "sites": [["Sb", "3a", 0, 0, 0], ["Sb", "3a", 0, 0, 0.1995], ["Te", "3a", 0, 0, 0.3906], ["Te", "3a", 0, 0, 0.5986], ["Se", "3a", 0, 0, 0.8178]], "relaxed_in": "r²SCAN+rVV10", "starting_structure": "a calculated one from the Alexandria database"}, "ground_state": {"method": "r²SCAN+rVV10", "program": "dft", "energy_above_hull_meV_per_atom": 30, "magnetic_order": "none"}, "notes_on_the_results": {"notes": ["The bands are r²SCAN's, corrected by a fit to HSE06's own levels at 38 k-points. Near the edges the fit misses a point that is left out of it by about 3 meV, on average.", "The bands have a gap of 0.28 eV, against a gap of 0.16 eV in r²SCAN with spin–orbit coupling.", "Within 0.3 eV of their top, the valence bands have maxima at Γ (one valley) and at a point near k = (0, 0.09, 1.13) (6 valleys, in one spin–orbit branch, 0.08 eV lower). Here k is in the reciprocal axes of the conventional cell. Valleys with a barrier of under 15 meV between them count as one. Where the coupling parts the spins, a valley that is named for a point may lie beside it. Where two bands cross, the interpolation can make the crossing look like a valley.", "The sums count the calculated bands' states within 1.2 eV of the band edges, with BoltzTraP2's limit on the Fermi function's argument (fd._FD_XMAX) set to 60. For the second set, our script finds the mean squared velocity at each energy in bins of 0.005 meV, on up to eight randomly shifted k-meshes.", "BoltzTraP2 interpolated the bands from 1,472 k-points that symmetry leaves distinct, and misses further points near the edges by about 2 meV. The crystal's lattice planes lie up to 10.1 Å apart, so each k-point near a band edge was put on a line of 16 across the zone, at right angles to those planes. As a check, the sums were repeated with lines of half as many, and with a Fourier series that is smoother from one line to the next, and on a coarser mesh of the interpolated bands, each time with other random shifts. That changes the given tables of Seebeck coefficients and conductivities by 5% or less, with a coefficient's size taken as at least 86 μV/K and at most 500. Any that it changes by over 5%, or doesn't give, is null, as is an axis's coefficient wherever its conductivity is. So is any mass or power factor that rests on one, or itself changes by over 10%, or whose best doping isn't settled.", "The undoped crystal's own electrons and holes change the coefficient by 10 μV/K or more up to 10¹⁸ per cm³ at 600 K and up to 10¹⁹ at 900 K, and the second set's often at heavier doping and lower temperature too. Those values hang on the gap, and on giving electrons and holes the same relaxation time.", "The undoped values hang on the gap, and the coefficient above all on the assumption that electrons and holes have the same relaxation time. At 600 and 900 K the two sets disagree even in its sign, so the bands alone don't settle it. At 300 K they hold only for a perfect crystal, since a real one's defects can outnumber so few carriers.", "The remaining notes are on the crystal's structure and ground state.", "The crystal lies 30 meV per atom above another structure of this formula, a measured one (COD 9007591) in space group R-3m."]}, "run_times": {"this_property": ["r²SCAN single point, 2 runs (5 atoms): 7 s (100 k-points) and 11 s (338 k-points) on 4 vCPUs (AMD EPYC).", "r²SCAN single point with band energies, 4 runs (5 atoms, 169 k-points): from 7 s (bands at 11 k-points) to 15 s (bands at 88 k-points) on 4 vCPUs, summing to 42 s.", "r²SCAN+SOC single point with band energies, 4 runs (5 atoms, 121 k-points): from 11 s (bands at 32 k-points) to 25 s (bands at 139 k-points) on 16 vCPUs (AMD EPYC), summing to 74 s.", "r²SCAN+SOC single point with band energies (5 atoms, 121 k-points, bands at 8 k-points): 15 s on 4 vCPUs (AMD EPYC).", "Gaussian-process model of a hybrid's correction to the bands, 3 runs: 2 s each on 4 vCPUs (Intel Xeon), summing to 6 s.", "HSE06+SOC single point with band energies, 2 runs (5 atoms, 49 k-points, light settings): 1.8 min (bands at 12 k-points) and 2.4 min (bands at 18 k-points) on 16 vCPUs (AMD EPYC).", "r²SCAN+SOC single point with band energies, 7 runs (5 atoms, 121 k-points, bands at 169 k-points): 48 to 61 s each on 16 vCPUs (Intel Xeon), summing to 6.4 min.", "BoltzTraP2, band interpolation and Boltzmann transport, 4 runs (5 atoms, 12 bands): from 60 s to 2.4 min (both of those: 1,472 irreducible k-points) on 4 vCPUs (AMD EPYC), summing to 6.6 min.", "BoltzTraP2, band interpolation and search for valleys (5 atoms, 12 bands, 295 irreducible k-points): 23 s on 4 vCPUs (AMD EPYC).", "Together these used 3.7 vCPU-hours."]}}